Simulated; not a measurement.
{"formula": "LaRu2P", "space_group": "Cmcm", "property": "Bader charges", "method": {"name": "r²SCAN, with Bader's analysis of the density", "program": "our DFT code", "known_error": "In our tests on over 100 crystals, our DFT code's and VASP's mean charges of an element differed by 0.01 e in the median, and by about 0.3 e at most, in perchlorates, where our DFT code's match a calculation with all the electrons."}, "notes": ["Sites are numbered by element in the order of the structure's list, and are given only where an element's atoms differ by 0.05 e or more.", "A Bader charge is not an oxidation state: in a salt it's usually smaller, and in an alloy it also counts how the atoms share the space.", "Our own script averages the atoms' charges, and gives any maximum of the density on a bond between two like atoms of a non-metal or metalloid to those atoms.", "Electrons between the atoms, as in an electride, count as an atom's unless the density has a maximum there."], "caution": "The crystal's structure or ground state is in some doubt; see the notes after the results.", "values": {"mean_charges_e": {"La": 1.49, "Ru": -0.48, "P": -0.53}, "charges_of_unlike_sites_e": {"Ru1": -0.77, "Ru2": -0.19}, "mean_basin_volumes_Å3": {"La": 20.1, "Ru": 18.7, "P": 15.6}}, "structure": {"cell": {"a": 4.175, "b": 17.183, "c": 4.069}, "sites": [["La", "4c", 0, 0.0999, 0.25], ["Ru", "4c", 0, 0.4602, 0.25], ["Ru", "4c", 0, 0.7506, 0.25], ["P", "4c", 0, 0.3185, 0.25]], "relaxed_in": "r²SCAN", "starting_structure": "a calculated one from the Alexandria database"}, "ground_state": {"method": "r²SCAN", "program": "our DFT code", "energy_above_hull_meV_per_atom": 85, "magnetic_order": "antiferromagnetic", "kind_of_order_is_decided_in_this_method": false}, "notes_on_the_results": {"notes": ["The remaining notes are on the crystal's structure and ground state.", "The magnetic order is undecided, since the lowest states are too close to rank with confidence. DFT often gives a metal weak moments that the real one lacks, so this one's may not be real.", "The ground state leaves out spin–orbit coupling, which is strong on Ru, and can change or remove the moments, and with them the order and any gap."]}, "run_times": {"this_property": ["Our DFT code, r²SCAN single point with Bader charges (16 atoms, 288 k-points, spin-polarised): 50 s on 16 vCPUs (AMD EPYC)."]}}